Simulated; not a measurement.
{"series": "Wet etching by H₃PO₄, with 3 further water molecules: Si–OSiH₃, with OH or CH₃ on the centre", "what_changes": "the number of CH₃ groups on the centre", "about": "These values are gathered from the members' own records, and the series may have further members that aren't given here. A pair of members is compared in the methods that have both. The methods disagree on it if two put it in opposite orders, each by more than any stated margin, and it's otherwise too close to tell if one is within that margin. Signs are counted likewise. A percentage is null where the mean size is within the margin. Agreement between methods doesn't show that they're right.", "quantities": [{"quantity": "the free-energy barrier at 25 °C, in kJ/mol, as the largest rise from the separate reactants, their complex or an intermediate", "methods_and_checks": ["Each cluster is a free molecule, whose name gives the bond that breaks after a dash, or as atoms 1 and 2 of its SMILES, and one step's rate isn't a film's etch rate. The functionals' values are def2-TZVPD single points by PySCF 2.15.1, in SMD water unless another continuum is named, on B3LYP-D4's structures, which a learned potential proposed, and with B3LYP-D4's vibrations. Any CCSD(T) is Psi4 1.11's DLPNO, with MP2's correction to the basis limit and ωB97M-V's solvation. The separate reactants are the cluster alone, and the etchant with its waters, each at 1 mol/L but for water, which is pure. Every method's barrier is along the path whose top is the lowest found by ωB97M-V, though it may start from a minimum beside that path, and every method's highest free energy is on that same path, which needn't be the lowest by the other methods. These calculations missed their check against measurements. ωB97M-V's barriers are 13 kJ/mol (17%) off on average for molecules in water, and order 49 of 53 clearly different pairs rightly, but its differences are about as far off as the measured ones are large. Against films' etch rates it's 27 kJ/mol (30%) off for Si, Ge and their compounds, and 44 (54%) too low for metals' oxides. It orders only 24 of 35 clear pairs of films rightly, and wrongly makes nitride faster than silica in dilute HF, and Ge slower than Si in H₂O₂."], "members": [{"member": "Si(OH)₃–OSiH₃", "note": "Associative.", "ωB97M-V": 69.3, "PBE0-D3(BJ)": 68.3, "r²SCAN-D4": 65.6, "LC-ωPBE-D3(BJ)": 70.4, "CCSD(T)": 77.3, "ωB97M-V in C-PCM": 70.9}, {"member": "Si(CH₃)(OH)₂–OSiH₃", "note": "Associative. Its record lists a doubt.", "ωB97M-V": 85.2, "PBE0-D3(BJ)": 82.2, "r²SCAN-D4": 75.2, "LC-ωPBE-D3(BJ)": 83.1, "CCSD(T)": 96.3, "ωB97M-V in C-PCM": 86.9}, {"member": "Si(CH₃)₂(OH)–OSiH₃", "note": "Direct.", "ωB97M-V": 97.7, "PBE0-D3(BJ)": 93.4, "r²SCAN-D4": 89.7, "LC-ωPBE-D3(BJ)": 95.4, "ωB97M-V in C-PCM": 100.4}, {"member": "Si(CH₃)₃–OSiH₃", "note": "Direct.", "ωB97M-V": 104.7, "PBE0-D3(BJ)": 105.0, "r²SCAN-D4": 103.8, "LC-ωPBE-D3(BJ)": 104.4, "ωB97M-V in C-PCM": 112.3}], "agreement": {"margin": 4.0, "all methods": {"on_each_member's_sign": {"agree": 4, "disagree": 0}, "on_each_pair's_order": {"agree": 6, "disagree": 0}}, "PBE0-D3(BJ) against ωB97M-V": {"on_each_member's_sign": {"agree": 4, "disagree": 0}, "on_each_pair's_order": {"agree": 6, "disagree": 0}, "mean_difference": -2.0, "mean_absolute_difference_as_percent_of_the_mean_size": 2.4, "mean_absolute_difference_in_changes_between_members_as_percent_of_their_mean_size": 13.3}, "r²SCAN-D4 against ωB97M-V": {"on_each_member's_sign": {"agree": 4, "disagree": 0}, "on_each_pair's_order": {"agree": 6, "disagree": 0}, "mean_difference": -5.65, "mean_absolute_difference_as_percent_of_the_mean_size": 6.3, "mean_absolute_difference_in_changes_between_members_as_percent_of_their_mean_size": 26.6}, "LC-ωPBE-D3(BJ) against ωB97M-V": {"on_each_member's_sign": {"agree": 4, "disagree": 0}, "on_each_pair's_order": {"agree": 6, "disagree": 0}, "mean_difference": -0.9, "mean_absolute_difference_as_percent_of_the_mean_size": 1.6, "mean_absolute_difference_in_changes_between_members_as_percent_of_their_mean_size": 10.1}, "ωB97M-V in C-PCM against ωB97M-V": {"on_each_member's_sign": {"agree": 4, "disagree": 0}, "on_each_pair's_order": {"agree": 6, "disagree": 0}, "mean_difference": 3.4, "mean_absolute_difference_as_percent_of_the_mean_size": 3.8, "mean_absolute_difference_in_changes_between_members_as_percent_of_their_mean_size": 16.0}, "CCSD(T) against ωB97M-V": {"on_each_member's_sign": {"agree": 2, "disagree": 0}, "on_each_pair's_order": {"agree": 1, "disagree": 0}, "mean_difference": 9.55, "mean_absolute_difference_as_percent_of_the_mean_size": 12.4, "mean_absolute_difference_in_changes_between_members_as_percent_of_their_mean_size": 19.5}}}, {"quantity": "the path's highest free energy above the separate reactants at 25 °C, in kJ/mol", "methods_and_checks": ["Each cluster is a free molecule, whose name gives the bond that breaks after a dash, or as atoms 1 and 2 of its SMILES, and one step's rate isn't a film's etch rate. The functionals' values are def2-TZVPD single points by PySCF 2.15.1, in SMD water unless another continuum is named, on B3LYP-D4's structures, which a learned potential proposed, and with B3LYP-D4's vibrations. Any CCSD(T) is Psi4 1.11's DLPNO, with MP2's correction to the basis limit and ωB97M-V's solvation. The separate reactants are the cluster alone, and the etchant with its waters, each at 1 mol/L but for water, which is pure. Every method's barrier is along the path whose top is the lowest found by ωB97M-V, though it may start from a minimum beside that path, and every method's highest free energy is on that same path, which needn't be the lowest by the other methods. These calculations missed their check against measurements. ωB97M-V's barriers are 13 kJ/mol (17%) off on average for molecules in water, and order 49 of 53 clearly different pairs rightly, but its differences are about as far off as the measured ones are large. Against films' etch rates it's 27 kJ/mol (30%) off for Si, Ge and their compounds, and 44 (54%) too low for metals' oxides. It orders only 24 of 35 clear pairs of films rightly, and wrongly makes nitride faster than silica in dilute HF, and Ge slower than Si in H₂O₂."], "members": [{"member": "Si(OH)₃–OSiH₃", "ωB97M-V": 69.3, "PBE0-D3(BJ)": 68.3, "r²SCAN-D4": 65.6, "LC-ωPBE-D3(BJ)": 70.4, "CCSD(T)": 77.3, "ωB97M-V in C-PCM": 70.9}, {"member": "Si(CH₃)(OH)₂–OSiH₃", "ωB97M-V": 85.2, "PBE0-D3(BJ)": 82.2, "r²SCAN-D4": 75.2, "LC-ωPBE-D3(BJ)": 83.1, "CCSD(T)": 96.3, "ωB97M-V in C-PCM": 86.9}, {"member": "Si(CH₃)₂(OH)–OSiH₃", "ωB97M-V": 97.7, "PBE0-D3(BJ)": 93.4, "r²SCAN-D4": 89.7, "LC-ωPBE-D3(BJ)": 95.4, "ωB97M-V in C-PCM": 100.4}, {"member": "Si(CH₃)₃–OSiH₃", "ωB97M-V": 104.7, "PBE0-D3(BJ)": 105.0, "r²SCAN-D4": 103.8, "LC-ωPBE-D3(BJ)": 104.4, "ωB97M-V in C-PCM": 112.3}], "agreement": {"margin": 4.0, "all methods": {"on_each_member's_sign": {"agree": 4, "disagree": 0}, "on_each_pair's_order": {"agree": 6, "disagree": 0}}, "PBE0-D3(BJ) against ωB97M-V": {"on_each_member's_sign": {"agree": 4, "disagree": 0}, "on_each_pair's_order": {"agree": 6, "disagree": 0}, "mean_difference": -2.0, "mean_absolute_difference_as_percent_of_the_mean_size": 2.4, "mean_absolute_difference_in_changes_between_members_as_percent_of_their_mean_size": 13.3}, "r²SCAN-D4 against ωB97M-V": {"on_each_member's_sign": {"agree": 4, "disagree": 0}, "on_each_pair's_order": {"agree": 6, "disagree": 0}, "mean_difference": -5.65, "mean_absolute_difference_as_percent_of_the_mean_size": 6.3, "mean_absolute_difference_in_changes_between_members_as_percent_of_their_mean_size": 26.6}, "LC-ωPBE-D3(BJ) against ωB97M-V": {"on_each_member's_sign": {"agree": 4, "disagree": 0}, "on_each_pair's_order": {"agree": 6, "disagree": 0}, "mean_difference": -0.9, "mean_absolute_difference_as_percent_of_the_mean_size": 1.6, "mean_absolute_difference_in_changes_between_members_as_percent_of_their_mean_size": 10.1}, "ωB97M-V in C-PCM against ωB97M-V": {"on_each_member's_sign": {"agree": 4, "disagree": 0}, "on_each_pair's_order": {"agree": 6, "disagree": 0}, "mean_difference": 3.4, "mean_absolute_difference_as_percent_of_the_mean_size": 3.8, "mean_absolute_difference_in_changes_between_members_as_percent_of_their_mean_size": 16.0}, "CCSD(T) against ωB97M-V": {"on_each_member's_sign": {"agree": 2, "disagree": 0}, "on_each_pair's_order": {"agree": 1, "disagree": 0}, "mean_difference": 9.55, "mean_absolute_difference_as_percent_of_the_mean_size": 12.4, "mean_absolute_difference_in_changes_between_members_as_percent_of_their_mean_size": 19.5}}}, {"quantity": "the free energy of the whole reaction with the neutral reagent, between separate molecules with no explicit water at 25 °C, in kJ/mol", "methods_and_checks": ["Each cluster is a free molecule, whose name gives the bond that breaks after a dash, or as atoms 1 and 2 of its SMILES, and one step's rate isn't a film's etch rate. The functionals' values are def2-TZVPD single points by PySCF 2.15.1, in SMD water unless another continuum is named, on B3LYP-D4's structures, which a learned potential proposed, and with B3LYP-D4's vibrations. Any CCSD(T) is Psi4 1.11's DLPNO, with MP2's correction to the basis limit and ωB97M-V's solvation. The separate reactants are the cluster alone, and the etchant with its waters, each at 1 mol/L but for water, which is pure.", "Against eight measured equilibria, ωB97M-V's net reactions are 28 kJ/mol (109%) too favourable for the four in which HF replaces a borate's OH, and 6 (47%) off on average for the rest."], "members": [{"member": "Si(OH)₃–OSiH₃", "ωB97M-V": 12.1, "PBE0-D3(BJ)": 12.0, "r²SCAN-D4": 12.3, "LC-ωPBE-D3(BJ)": 12.2, "CCSD(T)": 12.9, "ωB97M-V in C-PCM": 11.0}, {"member": "Si(CH₃)(OH)₂–OSiH₃", "ωB97M-V": 5.0, "PBE0-D3(BJ)": 4.6, "r²SCAN-D4": 5.5, "LC-ωPBE-D3(BJ)": 4.6, "CCSD(T)": 5.8, "ωB97M-V in C-PCM": 3.8}, {"member": "Si(CH₃)₂(OH)–OSiH₃", "ωB97M-V": 4.8, "PBE0-D3(BJ)": 3.6, "r²SCAN-D4": 5.1, "LC-ωPBE-D3(BJ)": 3.9, "CCSD(T)": 5.8, "ωB97M-V in C-PCM": 4.5}, {"member": "Si(CH₃)₃–OSiH₃", "ωB97M-V": -2.2, "PBE0-D3(BJ)": -2.0, "r²SCAN-D4": -0.6, "LC-ωPBE-D3(BJ)": -3.4, "CCSD(T)": -1.2, "ωB97M-V in C-PCM": 0.9}], "agreement": {"margin": 4.0, "all methods": {"on_each_member's_sign": {"agree": 1, "disagree": 0, "too_close_to_tell": 3}, "on_each_pair's_order": {"agree": 3, "disagree": 0, "too_close_to_tell": 3}}, "PBE0-D3(BJ) against ωB97M-V": {"on_each_member's_sign": {"agree": 2, "disagree": 0, "too_close_to_tell": 2}, "on_each_pair's_order": {"agree": 5, "disagree": 0, "too_close_to_tell": 1}, "mean_difference": -0.375, "mean_absolute_difference_as_percent_of_the_mean_size": 7.9, "mean_absolute_difference_in_changes_between_members_as_percent_of_their_mean_size": 10.4}, "r²SCAN-D4 against ωB97M-V": {"on_each_member's_sign": {"agree": 3, "disagree": 0, "too_close_to_tell": 1}, "on_each_pair's_order": {"agree": 5, "disagree": 0, "too_close_to_tell": 1}, "mean_difference": 0.65, "mean_absolute_difference_as_percent_of_the_mean_size": 10.8, "mean_absolute_difference_in_changes_between_members_as_percent_of_their_mean_size": 10.2}, "LC-ωPBE-D3(BJ) against ωB97M-V": {"on_each_member's_sign": {"agree": 2, "disagree": 0, "too_close_to_tell": 2}, "on_each_pair's_order": {"agree": 5, "disagree": 0, "too_close_to_tell": 1}, "mean_difference": -0.6, "mean_absolute_difference_as_percent_of_the_mean_size": 10.8, "mean_absolute_difference_in_changes_between_members_as_percent_of_their_mean_size": 10.2}, "CCSD(T) against ωB97M-V": {"on_each_member's_sign": {"agree": 3, "disagree": 0, "too_close_to_tell": 1}, "on_each_pair's_order": {"agree": 5, "disagree": 0, "too_close_to_tell": 1}, "mean_difference": 0.9, "mean_absolute_difference_as_percent_of_the_mean_size": 14.9, "mean_absolute_difference_in_changes_between_members_as_percent_of_their_mean_size": 1.9}, "ωB97M-V in C-PCM against ωB97M-V": {"on_each_member's_sign": {"agree": 2, "disagree": 0, "too_close_to_tell": 2}, "on_each_pair's_order": {"agree": 3, "disagree": 0, "too_close_to_tell": 3}, "mean_difference": 0.125, "mean_absolute_difference_as_percent_of_the_mean_size": 23.7, "mean_absolute_difference_in_changes_between_members_as_percent_of_their_mean_size": 31.8}}}]}